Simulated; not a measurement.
{"formula": "Sb2Te2Se", "space_group": "R3m", "property": "effective masses", "method": {"name": "r²SCAN+rVV10 without spin–orbit coupling or phonons, as the bare bands' conductivity masses, averaged over each edge's carriers at 300 K", "program": "The DFT code and BoltzTraP2 26.3.1", "known_error": "In our tests on two lead chalcogenides, of whose gaps spin–orbit coupling takes much, masses without it were about four times the measured ones or more."}, "notes": ["A carrier's mass is the harmonic mean over directions.", "The distance to the next band is the least at one k-point, among the states within 0.1 eV of the edge.", "Coordinates of k are in the reciprocal axes of the conventional cell.", "The remaining notes are on the crystal's structure and ground state.", "The ground state's two gaps alone don't show whether spin–orbit coupling has inverted the bands.", "Without spin–orbit coupling, a narrow gap in r²SCAN+rVV10 of a compound of Sb, Te, Hg or Tl can be too wide as well as too narrow.", "With spin–orbit coupling a gap in r²SCAN+rVV10 is usually too narrow, unless the bands are inverted, so it needn't be nearer the real one than the gap without."], "caution": "Some of these results are doubtful; see the notes after them.", "values": {"electron_mass_mₑ": 0.16, "electron_masses_by_direction_mₑ": {"in the ab plane": 0.13, "along c": 0.28}, "electron_density_of_states_mass_mₑ": 0.51, "effective_density_of_conduction_states_at_300_K_per_cm3": 9.1e+18, "conduction_bottom_at": "near k = (0, 0.1, 1.15)", "distance_to_the_next_conduction_band_eV": 0.15, "hole_mass_mₑ": 0.28, "hole_masses_by_direction_mₑ": {"in the ab plane": 0.23, "along c": 0.52}, "hole_density_of_states_mass_mₑ": 0.37, "effective_density_of_valence_states_at_300_K_per_cm3": 5.6e+18, "valence_top_at": "Γ", "distance_to_the_next_valence_band_eV": 0.45}, "structure": {"cell": {"a": 4.202, "c": 30.187}, "sites": [["Sb", "3a", 0, 0, 0], ["Sb", "3a", 0, 0, 0.1995], ["Te", "3a", 0, 0, 0.3906], ["Te", "3a", 0, 0, 0.5986], ["Se", "3a", 0, 0, 0.8178]], "relaxed_in": "r²SCAN+rVV10", "starting_structure": "a calculated one from the Alexandria database"}, "ground_state": {"method": "r²SCAN+rVV10", "program": "dft", "energy_above_hull_meV_per_atom": 30, "magnetic_order": "none"}, "notes_on_the_results": {"notes": ["Spin–orbit coupling, which is left out, takes much of HSE06's gap, so the real masses may be far from these, and even several times lighter.", "Spin–orbit coupling may invert these bands, which would make these masses false.", "The remaining notes are on the crystal's structure and ground state.", "The crystal lies 30 meV per atom above another structure of this formula, a measured one (COD 9007591) in space group R-3m."]}, "run_times": {"this_property": ["r²SCAN+rVV10 single point with band energies, 2 runs (5 atoms, 169 k-points): 7 s (bands at 1 k-point) and 11 s (bands at 49 k-points) on 4 vCPUs (AMD EPYC).", "r²SCAN+rVV10 single point with band energies, 5 runs (5 atoms, 169 k-points): from 8 s (bands at 253 k-points) to 13 s (bands at 250 k-points) on 16 vCPUs (AMD EPYC), summing to 50 s.", "BoltzTraP2, band interpolation and Boltzmann transport (5 atoms, 4 bands, 771 irreducible k-points): 41 s on 4 vCPUs (AMD EPYC).", "Together these used 17 vCPU-minutes."]}}